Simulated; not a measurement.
{"formula": "Si2C2H3Cl5", "space_group": "P-1", "property": "Bader charges", "method": {"name": "r²SCAN+rVV10, with Bader's analysis of the density", "program": "our DFT code", "known_error": "In our tests on over 100 crystals, our DFT code's and VASP's mean charges of an element differed by 0.01 e in the median, and by about 0.3 e at most, in perchlorates, where our DFT code's match a calculation with all the electrons."}, "notes": ["Sites are numbered by element in the order of the structure's list, and are given only where an element's atoms differ by 0.05 e or more.", "A Bader charge is not an oxidation state: in a salt it's usually smaller, and in an alloy it also counts how the atoms share the space.", "Our own script averages the atoms' charges, and gives any maximum of the density on a bond between two like atoms of a non-metal or metalloid to those atoms.", "The remaining notes are on the crystal's structure and ground state.", "In a crystal of molecules, the gap in r²SCAN+rVV10 was typically 35 to 45% narrower than by G₀W₀ in our tests."], "structure": {"cell": {"a": 6.124, "b": 8.277, "c": 8.92, "alpha": 90.12, "beta": 82.17, "gamma": 79.84}, "sites": [["Si", "2i", 0.0038, 0.4536, 0.1833], ["Si", "2i", 0.1899, 0.163, 0.7389], ["C", "2i", 0.0195, 0.2983, 0.0288], ["C", "2i", 0.1408, 0.3416, 0.8731], ["H", "2i", 0.1029, 0.1807, 0.0677], ["H", "2i", 0.152, 0.7171, 0.9812], ["H", "2i", 0.3108, 0.3611, 0.8859], ["Cl", "2i", 0.1036, 0.9054, 0.2947], ["Cl", "2i", 0.1532, 0.6271, 0.6228], ["Cl", "2i", 0.3282, 0.4695, 0.2107], ["Cl", "2i", 0.363, 0.2079, 0.5379], ["Cl", "2i", 0.3746, 0.9686, 0.833]], "relaxed_in": "r²SCAN+rVV10", "starting_structure": "a measured one from the Crystallography Open Database"}, "values": {"mean_charges_e": {"Si": 2.95, "C": -1.12, "H": 0.06, "Cl": -0.77}, "charges_of_unlike_sites_e": {"C1": -0.77, "C2": -1.47}, "mean_basin_volumes_Å3": {"Si": 4.5, "C": 12.5, "H": 6.5, "Cl": 33.0}}, "ground_state": {"method": "r²SCAN+rVV10", "program": "our DFT code", "energy_above_hull_meV_per_atom": 32, "magnetic_order": "none"}, "run_times": {"this_property": ["Our DFT code, r²SCAN+rVV10 single point with Bader charges (24 atoms, 90 k-points): 30 s on 16 vCPUs (Intel Xeon)."]}}